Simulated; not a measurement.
{"formula": "Y2Ag", "space_group": "Pnma", "property": "Bader charges", "method": {"name": "r²SCAN, with Bader's analysis of the density", "program": "our DFT code", "known_error": "In our tests on over 100 crystals, our DFT code's and VASP's mean charges of an element differed by 0.01 e in the median, and by about 0.3 e at most, in perchlorates, where our DFT code's match a calculation with all the electrons."}, "notes": ["A Bader charge is not an oxidation state: in a salt it's usually smaller, and in an alloy it also counts how the atoms share the space.", "Our own script averages the atoms' charges, and gives any maximum of the density on a bond between two like atoms of a non-metal or metalloid to those atoms.", "Electrons between the atoms, as in an electride, count as an atom's unless the density has a maximum there."], "structure": {"cell": {"a": 7.085, "b": 5.095, "c": 9.022}, "sites": [["Y", "4c", 0.0163, 0.25, 0.1804], ["Y", "4c", 0.1478, 0.25, 0.582], ["Ag", "4c", 0.2391, 0.25, 0.9007]], "relaxed_in": "r²SCAN", "starting_structure": "a calculated one from the Alexandria database"}, "values": {"mean_charges_e": {"Y": 1.32, "Ag": -2.65}, "mean_basin_volumes_Å3": {"Y": 20.3, "Ag": 40.9}}, "ground_state": {"method": "r²SCAN", "program": "our DFT code", "energy_above_hull_meV_per_atom": 0, "magnetic_order": "none"}, "run_times": {"this_property": ["Our DFT code, r²SCAN single point with Bader charges (12 atoms, 280 k-points): 12 s on 16 vCPUs (AMD EPYC)."]}}